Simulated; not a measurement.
{"formula": "RbAgZnSe2", "space_group": "Cmme", "property": "band gap", "method": {"name": "HSE06, without phonons or spin–orbit coupling, but for the values that name the coupling", "program": "dft", "known_error": "In our tests on 80 compounds of Cu or Ag, HSE06 missed the measured gap by 0.35 eV on average, and was usually too narrow."}, "structure": {"cell": {"a": 5.973, "b": 13.817, "c": 6.534}, "sites": [["Rb", "4g", 0, 0.25, 0.2438], ["Ag", "4c", 0, 0, 0], ["Zn", "4b", 0.25, 0, 0.5], ["Se", "8m", 0, 0.1093, 0.6998]], "relaxed_in": "r²SCAN+rVV10", "starting_structure": "a calculated one from the Alexandria database"}, "values": {"band_gap_eV": 2.5, "gap_type": "direct", "valence_top_at": "Γ", "conduction_bottom_at": "Γ", "least_direct_gap_eV": 2.5, "band_gap_with_spin_orbit_eV": 2.5}, "ground_state": {"method": "r²SCAN+rVV10", "program": "dft", "energy_above_hull_meV_per_atom": 28, "band_gap_eV": 1.97, "magnetic_order": "none"}, "notes_on_the_results": {"notes": ["Spin–orbit coupling doesn't change the gap in r²SCAN on this structure, and so is taken not to change HSE06's."]}, "run_times": {"this_property": ["HSE06 single point with band energies (10 atoms, 36 k-points, bands at 3 k-points): 16 s on 16 vCPUs (Intel Xeon).", "r²SCAN single point, 2 runs (10 atoms): 8 s (36 k-points) and 19 s (160 k-points) on 4 vCPUs (Intel Xeon).", "r²SCAN single point with band energies, 2 runs (10 atoms, 36 k-points): 8 s (bands at 4 k-points) and 24 s (bands at 63 k-points) on 4 vCPUs (Intel Xeon).", "r²SCAN+SOC single point with band energies (10 atoms, 36 k-points, with a search for the band edges over many further k-points): 7 s on 16 vCPUs (AMD EPYC).", "Together these used 10 vCPU-minutes.", "Of these, the runs added for a study of the band edges with spin–orbit coupling (methods run: r²SCAN, r²SCAN+SOC) used 5.8 vCPU-minutes.", "A calculation may also rest on runs that weren't added for it."]}}